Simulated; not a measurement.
{"formula": "La5Pb3Se", "space_group": "P6_3/mcm", "property": "magnetic moments under pressure", "method": {"name": "r²SCAN, from cells of slightly less and more volume with the shape and atoms relaxed, at 0 K", "program": "dft", "known_error": "In our tests of r²SCAN on three strongly magnetic metals, the net moment's fall with pressure was within 12% of the measured one in two of them, but three times too small in YFe₂, and in 29 crystals whose d ln m/d ln V was 1 or more, another meta-GGA found no magnetic order in half, and typically differed by a factor of two in the rest."}, "notes": ["The values leave out spin–orbit coupling."], "caution": "The crystal's structure or ground state is in some doubt; see the notes after the results.", "structure": {"cell": {"a": 9.716, "c": 7.237}, "sites": [["La", "4d", "1/3", "2/3", 0], ["La", "6g", 0.2504, 0, 0.25], ["Pb", "6g", 0.6059, 0, 0.25], ["Se", "2b", 0, 0, 0]], "relaxed_in": "r²SCAN", "starting_structure": "a calculated one from the Materials Project"}, "values": {"log_moment_slope_with_log_volume": 0.2, "hydrostatic_bulk_modulus_GPa": 52.0}, "ground_state": {"method": "r²SCAN", "program": "dft", "energy_above_hull_meV_per_atom": 0, "magnetic_order": "ferromagnetic"}, "notes_on_the_results": {"notes": ["With 2% less and more volume (steps of 0.02 in ln V), and the shape and atoms relaxed, in the same magnetic order, the pressure changes by +1.08 and −1.00 GPa, which is a bulk modulus of 52.0 GPa. Each 1% of volume changes a by 0.24% and c by 0.52%.", "The integral of the spin density's size, which is 0.16 μB per atom, changes by −0.31% when squeezed and by +0.47% when stretched, so d ln m/d ln V is 0.20. The net moment changes by +0.002 and 0.000 μB per formula unit.", "The remaining notes are on the crystal's structure and ground state.", "DFT often gives a metal weak moments that the real one lacks, so this one's may not be real."]}, "run_times": {"this_property": ["r²SCAN relaxation in a fixed cell, 5 runs (18 atoms, 175 k-points, spin-polarised): from 46 s (2 steps) to 93 s (4 steps) on 16 vCPUs (AMD EPYC), summing to 5.7 min."]}}